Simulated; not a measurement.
{"formula": "TaNb2Mo3", "space_group": "P4/mmm", "property": "plasma frequency and Fermi velocity", "method": {"name": "r²SCAN", "program": "The DFT code and BoltzTraP2 26.3.1", "known_error": "In our tests on 28 metals, its plasma frequencies missed the measured ones by 13% in the median and were mostly too high, most of all in the magnets Fe and FeSn, at 1.7 and 2.6 times the measured."}, "notes": ["BoltzTraP2 interpolated the bands from 1265 irreducible k-points. The sums over the Fermi surface are at 300 K, without spin–orbit coupling. The plasma frequency is Drude's, unscreened. All electrons are taken to have one mean free path λ, which isn't calculated. Correlations that make electrons heavier are left out."], "values": {"plasma_frequency_eV": 7.75, "rms_fermi_velocity_1e5_m_per_s": 8.39, "resistivity_times_mean_free_path_1e-16_ohm_m2": 7.21, "lowest_plasma_frequency_eV": 7.07, "highest_plasma_frequency_eV": 8.07, "resistivity_times_mean_free_path_along_best_axis_1e-16_ohm_m2": 6.69, "resistivity_times_mean_free_path_along_worst_axis_1e-16_ohm_m2": 8.54}, "structure": {"cell": {"a": 3.217, "c": 9.659}, "sites": [["Ta", "1a", 0, 0, 0], ["Nb", "2g", 0, 0, 0.3331], ["Mo", "1d", 0.5, 0.5, 0.5], ["Mo", "2h", 0.5, 0.5, 0.1669]], "relaxed_in": "r²SCAN", "starting_structure": "a calculated one from the Open Quantum Materials Database"}, "ground_state": {"method": "r²SCAN", "program": "dft", "energy_above_hull_meV_per_atom": 2, "magnetic_order": "none"}, "notes_on_the_results": {"notes": ["The plasma frequency is 8.07 eV in the ab plane and 7.07 along c, with a root mean square of 7.75. On their own k-mesh, these sums have 0.54 states per eV and atom at the Fermi level.", "The resistivity times λ is 6.69 × 10⁻¹⁶ Ω m² in the ab plane and 8.54 along c, with a harmonic mean of 7.21."]}, "run_times": {"this_property": ["r²SCAN single point with band energies, 5 runs (6 atoms, 432 k-points): from 11 s (bands at 84 k-points) to 28 s (bands at 320 k-points) on 4 vCPUs (AMD EPYC), summing to 1.7 min.", "r²SCAN single point with band energies, 2 runs (6 atoms, 432 k-points): 8 s (bands at 480 k-points) and 13 s (bands at 1,265 k-points) on 16 vCPUs (AMD EPYC).", "BoltzTraP2, band interpolation and Boltzmann transport, 4 runs (6 atoms, 10 bands): from 13 s (84 irreducible k-points) to 26 s (1,265 irreducible k-points) on 4 vCPUs (Intel Xeon), summing to 72 s.", "Together these used 17 vCPU-minutes."]}}